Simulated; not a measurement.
{"formula": "Cs3Hg2F7", "space_group": "I4/mmm", "property": "orbital make-up of the electronic states", "method": {"name": "r²SCAN, with Löwdin's projections of the states", "program": "our DFT code", "known_error": "In our tests on 61 crystals, our DFT code and VASP agreed within 0.05 eV on a centre and 1 point on a share nine times in ten, but another choice of orbitals often changes a share by 10 to 60% of itself, and typically moves a centre by 0.1 eV, or by 0.3 for an early metal's d and 0.7 for a metal's p."}, "notes": ["Our DFT code projects the states on free atoms' orbitals, made orthogonal by Löwdin's method, and our own script averages over energy, so counts and shares are approximate.", "A shell's centre is the mean energy of the middle 80% of its filled states, over all its element's atoms, and its marks are the means around their 10% and 90% points. Its count includes its share of the bonds, so a formally empty shell has one too.", "What a shell has below the lowest energy that is counted, as in the 2s bands of N, O and F, is left out, so its count can be short.", "Energies are from the valence-band top, and states are counted down to −12 eV, or −17 for Cs 5p and Hg 5d. A shell may have gaps between its marks, so its centre is a mean and needn't be a level. Weight in a distant band can pull a mark far out, and the centre too.", "The shares of the highest filled and the lowest empty state are means over any states that are degenerate with them. Those within 0.3 eV can differ, since a flatter band nearby can outweigh that state.", "The empty d shell of Cs isn't projected on, so the other atoms' shares take in part of that weight.", "These states are calculated without spin–orbit coupling, which would split Cs 5p and Hg 5d.", "The remaining notes are on the crystal's structure and ground state.", "The gap of a halide in r²SCAN is typically 25 to 35% too narrow, by our tests.", "With spin–orbit coupling a gap in r²SCAN is usually too narrow, so it needn't be nearer the real one than the gap without."], "caution": "Some of these results are doubtful; see the notes after them.", "values": {"filled_shells": {"Cs 5p": {"electrons_per_atom": 6.0, "centre_eV": -6.26, "lower_mark_eV": -6.6, "upper_mark_eV": -5.1}, "Hg 5d": {"electrons_per_atom": 9.9, "centre_eV": -4.32, "lower_mark_eV": -5.8, "upper_mark_eV": -1.5}, "F 2p": {"electrons_per_atom": 5.8, "centre_eV": -2.46, "lower_mark_eV": -5.0, "upper_mark_eV": -1.4}}, "shares_within_0.3_eV_of_the_valence_band_top_percent": {"F 2p": 64, "Hg 5d": 35, "the rest": 1}, "shares_within_0.3_eV_of_the_conduction_band_bottom_percent": {"F 2p": 12, "Hg 5d": 1, "the rest": 87}, "shares_of_the_highest_filled_state_percent": {"F 2p": 64, "Hg 5d": 36}, "shares_of_the_lowest_empty_state_percent": {"F 2p": 10, "Hg 5d": 1, "the rest": 89}}, "structure": {"cell": {"a": 4.619, "c": 23.625}, "sites": [["Cs", "2a", 0, 0, 0], ["Cs", "4e", 0, 0, 0.1835], ["Hg", "4e", 0, 0, 0.4032], ["F", "2b", 0, 0, 0.5], ["F", "4e", 0, 0, 0.3079], ["F", "8g", 0, 0.5, 0.0949]], "relaxed_in": "r²SCAN", "starting_structure": "a calculated one, made by putting other elements into a structure from the Materials Project or the Crystallography Open Database and relaxing it with the learned potential PET-OMat"}, "ground_state": {"method": "r²SCAN", "program": "our DFT code", "energy_above_hull_meV_per_atom": 0, "magnetic_order": "none"}, "notes_on_the_results": {"notes": ["The highest energy at which Cs 5p holds most of the states is −5.93 eV, with no empty range between that and the next filled states.", "The rest of the states lies in shells that aren't named, such as most elements' outer s, or in no orbital, as between the atoms. At the conduction-band bottom it is so large that the named shells are a poor description. Most metals' empty p shells aren't projected on, so their neighbours' counts and shares take in part of that weight."]}, "run_times": {"this_property": ["Our DFT code, r²SCAN single point with density of states (12 atoms, 6×6×6 k-mesh, 12×12×12 k-mesh for the density of states): 30 s on 16 vCPUs (Intel Xeon)."]}}